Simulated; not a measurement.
{"formula": "AgBi2RhO6", "space_group": "R3", "property": "refractive index and optical absorption", "method": {"name": "r²SCAN by independent particles, moved to HSE06's gap, without excitons, local fields, phonons or spin–orbit coupling", "program": "dft"}, "notes": ["The onsets share the error of HSE06's gap. In our tests on 13 compounds of Ru, Rh or Os without moments, to which it gave under 2.3 eV, HSE06's gap was always wider than the measured one, by 0.35 eV on average.", "Coordinates of k are in the reciprocal axes of the conventional cell.", "The remaining notes are on the crystal's structure and ground state.", "r²SCAN puts Cu's and Ag's filled d levels too high, so such a compound's gap is typically 0.8 to 1.5 eV too narrow, and can close."], "caution": "Some of these results are doubtful; see the notes after them.", "structure": {"cell": {"a": 5.596, "c": 15.588}, "sites": [["Ag", "3a", 0, 0, 0], ["Bi", "3a", 0, 0, 0.2132], ["Bi", "3a", 0, 0, 0.7342], ["Rh", "3a", 0, 0, 0.5323], ["O", "9b", 0.0389, 0.3452, 0.1304], ["O", "9b", 0.0615, 0.6874, 0.2769]], "relaxed_in": "r²SCAN", "starting_structure": "a calculated one from the Alexandria database"}, "values": {"refractive_index_at_long_wavelengths": 3.63, "electronic_permittivity": 13.2, "refractive_index_at_589_nm": 2.08, "refractive_index_at_589_nm_by_polarisation": {"across c": 2.0, "along c": 2.44}, "birefringence_at_long_wavelengths": 0.657, "birefringence_at_589_nm": 0.445, "abbe_number": null, "onset_of_direct_absorption_at_1_per_μm_eV": 0.94, "onset_above_band_gap_eV": 0.0, "onset_of_direct_absorption_at_10_per_μm_eV": 1.02, "direct_absorption_at_589_nm_per_μm": 32, "efficiency_of_an_ideal_solar_cell_0.5_μm_thick_by_direct_absorption_percent": 30.9}, "ground_state": {"method": "r²SCAN", "program": "dft", "energy_above_hull_meV_per_atom": 61, "magnetic_order": "none"}, "notes_on_the_results": {"notes": ["The shift to HSE06's gap, of 0.65 eV, is probably set by d or f levels. It would then be false for the other transitions, and this spectrum far from the real one.", "Every transition is moved up by 0.65 eV, which makes the least direct gap 0.94 eV, as in HSE06. That is also its band gap.", "The transition across r²SCAN's least direct gap, at the zone-boundary point k = (0.5, 0, 0.5), is weak: its Kane energy 2|p|²/m is 0.20 eV, as a mean over polarisations (0.26 across c and 0.06 along c). No transition at that point up to 3.0 eV higher has a mean Kane energy of 1 eV. But absorption is strong just above that gap, so the transition across the least direct gap doesn't describe the edge.", "Up to 8 eV, the mean ε₂, smoothed, has peaks of 15 at 1.3 eV, 4.8 at 3.5 eV and 6.7 at 5.0 eV.", "Light of 589 nm lies above the direct gap, so the index there is the real part of a complex one, which we haven't tested and which can change fast with the wavelength. The mean index doesn't rise from 656 nm to 486, where it is 2.51 and 2.34, so it has no Abbe number.", "Sunlight (AM1.5G) offers 51.5 mA/cm² above the band gap of 0.94 eV, of which a film 500 nm thick on a mirror, with no reflection at its front, absorbs 51.5. With only the radiative loss of a perfect absorber with that gap, a film's efficiency would be 30.9%. That is as uncertain as the absorption near the edge.", "The shift exceeds the gap that it corrects, so the strength of the absorption near the edge is uncertain. If p, d or f levels of Bi form a band edge, spin–orbit coupling mixes them, which can brighten a weak or forbidden transition, though not one that parity forbids.", "Spin–orbit coupling, which is left out, narrows the band gap by 0.08 eV, but hardly changes the least direct one."], "on_the_method": {"known_error": "In our test on pyrite, in which so large a shift was set by d levels, this method put the edge of absorption over 1 eV too high."}}, "run_times": {"this_property": ["HSE06 single point with band energies, 2 runs (10 atoms, 100 k-points): 29 s (bands at 2 k-points) and 37 s (bands at 7 k-points) on 16 vCPUs (AMD EPYC).", "HSE06 single point (10 atoms, 100 k-points): 52 s on 16 vCPUs (AMD EPYC).", "r²SCAN single point with independent-particle optics, 2 runs (10 atoms, 245 k-points): 19 s (1 k-point for the optics, 18 empty bands) and 3.8 min (36 empty bands) on 4 vCPUs (AMD EPYC).", "Together these used 48 vCPU-minutes."]}}